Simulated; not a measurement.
{"formula": "Mg2Pd3Si", "space_group": "Cmmm", "property": "band gap", "method": {"name": "HSE06, without phonons or spin–orbit coupling", "program": "dft", "known_error": "In our tests HSE06 closed several narrow gaps, of up to 0.3 eV, and an optical one of 0.75 eV. A zero can also be false where the real crystal has a lower symmetry."}, "values": {"band_gap_eV": 0.0}, "structure": {"cell": {"a": 4.324, "b": 13.04, "c": 6.401}, "sites": [["Mg", "2a", 0, 0, 0], ["Mg", "2d", 0, 0, 0.5], ["Mg", "4i", 0, 0.334, 0], ["Pd", "4l", 0, 0.5, 0.2641], ["Pd", "8n", 0, 0.1772, 0.2821], ["Si", "4j", 0, 0.3437, 0.5]], "relaxed_in": "r²SCAN", "starting_structure": "a calculated one from the Alexandria database"}, "ground_state": {"method": "r²SCAN", "program": "dft", "energy_above_hull_meV_per_atom": 35, "band_gap_eV": 0.0, "magnetic_order": "none"}, "notes_on_the_results": {"notes": ["The remaining notes are on the crystal's structure and ground state.", "Another structure of this formula, one built by analogy with a form of Mg₂Ni₃Si, in space group R-3m, lies 28 meV per atom below the crystal."]}, "run_times": {"this_property": ["HSE06 single point with band energies (12 atoms, 135 k-points, bands at 9 k-points): 79 s on 16 vCPUs (Intel Xeon)."]}}